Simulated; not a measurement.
{"formula": "Zn3GaAl3", "space_group": "P6_3/m", "property": "orbital make-up of the electronic states", "method": {"name": "r²SCAN, with Löwdin's projections of the states", "program": "our DFT code", "known_error": "In our tests on 61 crystals, our DFT code and VASP agreed within 0.05 eV on a centre and 1 point on a share nine times in ten, but another choice of orbitals often changes a share by 10 to 60% of itself, and typically moves a centre by 0.1 eV, or by 0.3 for an early metal's d and 0.7 for a metal's p."}, "notes": ["Our DFT code projects the states on free atoms' orbitals, made orthogonal by Löwdin's method, and our own script averages over energy, so counts and shares are approximate.", "A shell's centre is the mean energy of the middle 80% of its filled states, over all its element's atoms, and its marks are the means around their 10% and 90% points. Its count includes its share of the bonds, so a formally empty shell has one too.", "In our tests against measurement (in arXiv:1505.05245 and arXiv:2007.11150), r²SCAN put the d states of Zn and Cd 1.6 to 3.2 eV too high.", "Energies are from the Fermi level, and states are counted down to −17 eV. A shell may have gaps between its marks, so its centre is a mean and needn't be a level. Weight in a distant band can pull a mark far out, and the centre too.", "Densities of states are of both spins, and are converged to about 5%, except beside narrow peaks and in dips. Those at the Fermi level are averaged over about 0.1 eV, so beside a steep edge they take in its tail."], "caution": "Some of these results are doubtful; see the notes after them.", "values": {"filled_shells": {"Zn 3d": {"electrons_per_atom": 10.0, "centre_eV": -7.99, "lower_mark_eV": -8.4, "upper_mark_eV": -7.5}, "Ga 4s": {"electrons_per_atom": 1.2, "centre_eV": -5.93, "lower_mark_eV": -10.6, "upper_mark_eV": -1.0}, "Ga 4p": {"electrons_per_atom": 2.3, "centre_eV": -4.71, "lower_mark_eV": -9.1, "upper_mark_eV": -0.9}, "Al 3p": {"electrons_per_atom": 2.4, "centre_eV": -4.65, "lower_mark_eV": -9.3, "upper_mark_eV": -0.9}}, "states_at_the_fermi_level_per_eV_per_atom": 0.33, "mean_states_per_eV_per_atom_in_ranges_from_the_fermi_level": {"−1.5 to 0 eV": 0.32, "−0.3 to 0 eV": 0.34, "0 to 0.3 eV": 0.36, "0 to 1.5 eV": 0.37}, "shares_at_the_fermi_level_percent": {"Al 3p": 36, "Ga 4p": 10, "Ga 4s": 5, "Zn 3d": 2, "the rest": 48}, "states_at_the_fermi_level_per_eV_per_atom_of_its_element": {"Zn 3d": 0.013, "Ga 4s": 0.1, "Ga 4p": 0.24, "Al 3p": 0.27}}, "structure": {"cell": {"a": 7.338, "c": 4.695}, "sites": [["Zn", "6h", 0.0405, 0.2318, 0.25], ["Ga", "2c", "1/3", "2/3", 0.25], ["Al", "6h", 0.4706, 0.3771, 0.25]], "relaxed_in": "r²SCAN", "starting_structure": "a calculated one from the Alexandria database"}, "ground_state": {"method": "r²SCAN", "program": "our DFT code", "energy_above_hull_meV_per_atom": 100, "magnetic_order": "none"}, "notes_on_the_results": {"notes": ["Within 1.5 eV of the Fermi level the density of states, per eV and atom and averaged over about 0.1 eV, is highest (0.42) at the upper end of that range. Within 1.5 eV of the Fermi level it is lowest (0.27) at −1.15 eV.", "The rest of the states lies in shells that aren't named, such as most elements' outer s, or in no orbital, as between the atoms. At the Fermi level it is so large that the named shells are a poor description. Most metals' empty p shells aren't projected on, so their neighbours' counts and shares take in part of that weight."]}, "run_times": {"this_property": ["Our DFT code, r²SCAN single point with density of states (14 atoms, 288 k-points, 1,694-point k-mesh for the density of states): 14 s on 16 vCPUs (AMD EPYC)."]}}